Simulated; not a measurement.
{"property": "migration barrier of a dopant or an impurity", "host": "MgO", "host_structure": "rock-salt", "guest": "Br", "defect": "interstitial Br", "charge": 1, "unpaired_electrons": 0, "choice_of_charge": "A rough first look in r²SCAN tried the charges +1 and −1. This one was taken as the lowest of those over part of the gap. It needn't be the stable one at a given Fermi level.", "definition": "The highest point of the lowest path that was found on which the guest can travel without end in at least one direction, counted from the defect's lowest form (a form is a relaxed local minimum), at a fixed charge and spin. As for diffusion in equilibrium, the path needn't pass through that form, though a guest that starts there has to get out of it first. The guest may take a host atom's site while that atom stays beside it (within 3.3 Å for the lowest form, unless the path has a lower one, and about 4.7 Å on the way, or 0.3 Å more in the larger cell). It leaves out the energy to form the defect, and any trapping at others.", "method": "Plane-wave PAW DFT in our DFT code, on the host's r²SCAN lattice, with the supercell fixed and all atoms free. Forms were relaxed from many starts and joined by climbing-image elastic bands, in r²SCAN at 420 eV, in 128 sites with one mean-value k-point. The search then went on from its low forms and hops in 250 sites with the Γ point. In all it took 97 relaxations and 86 bands in r²SCAN. r²SCAN's barrier is from single points on the deciding structures, at 520 eV with one mean-value k-point. HSE06's adds to each of those the change from r²SCAN to HSE06 in the 128-site cell, where both relaxed the forms and the bands. HSE06 had no search of its own. The barrier has no spin polarisation. Single points at 420 eV, with the searches' k-points, then tested the lowest form and the highest saddle against r²SCAN's triplet and, if that lay under 2.5 eV above, against a start with opposite spins. Warnings about magnetism can come from those. A charged cell has a uniform background, and no correction, which would nearly cancel in a barrier. There is no zero-point, thermal, spin–orbit or added dispersion term.", "known_errors": "Against measured barriers of interstitials, r²SCAN missed 13 in covalent semiconductors, mostly silicon, by 0.11 eV on average (at worst 0.75 too low); 5 of H, Li and He in TiO₂, SnO₂ and In₂O₃ by 0.42 eV on average (at worst 1.15 too low); and 10 loosely measured ones, most in nitrides, by 0.43 eV on average (at worst 1.15 too low). HSE06 did about as well. None was of a halogen or in HfO₂, ZrO₂ or Al₂O₃, and a measured barrier can include trapping or be along a harder direction. The search can miss a lower form or path. A second one, with other random starts and twice the effort, moved 3 of 97 barriers by over 0.1 eV. VASP, on the same structures, came within 0.02 eV of 18 r²SCAN barriers of closed-shell defects in hosts with a gap, on average, and 0.11 at worst.", "doubts": ["Some of these results are doubtful; see the notes after them."], "migration_barrier_eV": {"r2SCAN": 2.2, "HSE06": 2.28}, "r2SCAN_barrier_is_for_travel": "in all three dimensions", "directions": {"about": "These are r²SCAN's as relaxed, and those by extent count from form A. Directions and planes are in the conventional cell, and stand for their equivalents, which together may span more dimensions than one path does. All but the lowest had a lighter search, and so are upper bounds.", "r2SCAN_barriers_by_extent_of_travel_eV": {"in all three dimensions": 2.19}, "if_it_never_rests_on_a_host_site": {"r2SCAN_barrier_eV": 0.11, "from_a_form_whose_r2SCAN_energy_is_eV": 2.08, "which_is": "Br 0.7 Å from a site of O, with a displaced O atom 1.7 Å from it. Nearest to the guest are 1 O at 1.72 Å."}}, "path": {"about": "Structures and energies here are r²SCAN's as relaxed, before the final single points, and energies count from form A. A letter stands for all of a form's copies by symmetry, and a hop may be taken either way. Up to five of the lowest forms are listed, with those on the path. Other atoms than those named may lie well off their sites.", "forms": {"A": {"r2SCAN_energy_eV": 0.0, "is": "Br on a site of O, with a displaced O atom 3.0 Å from it. Nearest to the guest are 6 Mg at 2.37 to 2.41 Å and 2 O at 2.96 Å."}, "B": {"r2SCAN_energy_eV": 2.08, "is": "Br 0.7 Å from a site of O, with a displaced O atom 1.7 Å from it. Nearest to the guest are 1 O at 1.72 Å."}, "C": {"r2SCAN_energy_eV": 2.16, "is": "Br between the sites. Nearest to the guest are 2 O at 1.91 Å and 2 Mg at 2.19 Å."}}, "hops": [{"hop": 1, "between": ["B", "B"], "largest_moves": "Br by 2.0 Å", "r2SCAN_energies_along_it_eV": [2.08, 2.18, 2.17, 2.16, 2.19, 2.16, 2.08], "is_the_highest": true}], "a_sequence_of_hops_that_repeats": [1], "at_the_highest_saddle": "Nearest to the guest are 1 O at 1.79 Å, 1 O at 2.11 Å and 2 Mg at 2.19 Å.", "r2SCAN_top_of_the_lowest_path_found_that_passes_through_A_as_relaxed_eV": 2.33}, "r2SCAN_as_relaxed_by_sites_in_the_supercell_eV": {"128": 2.2, "250": 2.19, "128, for the larger cell's form and saddle": 2.2}, "structures": {"about": "The cells are the host's r²SCAN ones. The atoms are those within 4.5 Å of the guest, in Å from it, as r²SCAN relaxed them. The saddle needn't lie beside the lowest form.", "space_group": "Fm-3m (225)", "conventional_cell_ang": [[4.204, 0.0, 0.0], [0.0, 4.204, 0.0], [0.0, 0.0, 4.204]], "supercell_ang": [[0.0, 10.511, 10.511], [10.511, 0.0, 10.511], [10.511, 10.511, 0.0]], "lowest_form": ["Br 0.00 0.00 0.00", "Mg -0.04 2.37 0.08", "Mg -0.08 -2.37 0.04", "Mg 2.37 0.01 0.26", "Mg -0.26 -0.01 -2.37", "Mg -0.07 0.00 2.41", "Mg -2.41 0.00 0.07", "O 2.06 -2.12 0.06", "O -0.06 2.12 -2.06", "O 2.45 0.40 -1.62", "O 1.62 -0.40 -2.45", "O 2.07 2.21 0.14", "O -0.14 -2.21 -2.07", "O -0.06 -2.12 2.18", "O -2.18 2.12 0.06", "O 2.07 0.00 2.23", "O -2.23 0.00 -2.07", "O -0.06 2.12 2.19", "O -2.19 -2.12 0.06", "O -2.17 0.00 2.17", "Mg 2.06 2.25 -2.02", "Mg 2.02 -2.25 -2.06", "Mg 2.04 -2.13 2.18", "Mg -2.18 2.13 -2.05", "Mg 2.05 2.14 2.20", "Mg -2.20 -2.14 -2.05", "Mg -2.17 2.11 2.17", "Mg -2.17 -2.11 2.17", "O 4.29 0.01 0.15", "O -0.15 -0.01 -4.29", "O -0.06 -4.29 0.07", "O -0.07 4.29 0.06", "O -0.06 0.00 4.33", "O -4.34 0.00 0.06"], "highest_saddle": ["Br 0.00 0.00 0.00", "O -0.30 1.25 1.25", "O -0.03 -1.49 -1.49", "Mg -0.19 -1.88 1.12", "Mg -0.19 1.12 -1.88", "Mg 2.20 0.78 0.78", "Mg -2.30 0.83 0.83", "O 2.10 0.79 -1.47", "O 2.10 -1.47 0.79", "O -2.21 0.80 -1.45", "O -2.21 -1.45 0.80", "Mg 2.07 -1.39 -1.39", "Mg -2.19 -1.37 -1.37", "Mg -0.09 0.76 3.06", "Mg -0.09 3.06 0.76", "O -0.09 -1.39 2.94", "O -0.09 2.94 -1.39", "O 2.02 0.73 2.85", "O 2.02 2.85 0.73", "O -0.08 -3.66 0.76", "O -0.08 0.76 -3.66", "O -2.24 0.73 2.92", "O -2.24 2.92 0.73", "Mg 2.05 -1.38 2.87", "Mg 2.05 2.87 -1.38", "Mg -0.07 -1.38 -3.54", "Mg -0.07 -3.54 -1.38", "Mg -2.24 -1.37 2.91", "Mg -2.24 2.91 -1.37", "Mg 2.08 0.74 -3.53", "Mg 2.08 -3.53 0.74", "O -0.09 2.95 2.95", "O 2.03 -1.36 -3.49", "O 2.03 -3.49 -1.36", "Mg -2.26 -3.56 0.74", "Mg -2.26 0.74 -3.56", "O 4.16 0.74 0.74", "O -2.18 -3.48 -1.35", "O -2.18 -1.35 -3.48", "O -4.29 0.74 0.74", "Mg 4.15 -1.40 0.75", "Mg 4.15 0.75 -1.40"]}, "notes_on_the_results": {"doubts": ["The lowest form's or the saddle's largest moves, in the smaller cell and then in HSE06, add up to over 0.8 Å, so HSE06's value is less sure."]}, "warnings_in_any_run_including_those_set_aside": {"cutoff_below_recommended": "The cutoff of 420 eV is below the recommended 500 eV.", "neb_end_point": "The first end point is at least 0.025 eV higher than another geometry on the same side of the energy maximum, so the barrier from this end point is underestimated.", "lost_moment": "An atom or the cell lost its initial magnetic moment."}, "run_times": ["a first look at one charge, with several r²SCAN relaxations side by side, in our DFT code (129 atoms): 184 s on 16 vCPUs (AMD EPYC).", "a stretch of the search, which is many r²SCAN relaxations and elastic bands, in our DFT code, 4 runs (129 to 251 atoms): 2,514 to 6,577 s each on 16 vCPUs (AMD EPYC).", "r²SCAN single point, in our DFT code, 2 runs (129 atoms): 26 to 27 s each on 16 vCPUs (AMD EPYC).", "r²SCAN single point, at the higher cutoff and on the finer mesh, in our DFT code, 2 runs (251 atoms): 53 to 66 s each on 16 vCPUs (AMD EPYC).", "relaxations in r²SCAN and then in HSE06, in our DFT code (129 atoms): 104 s on 16 vCPUs (AMD EPYC).", "elastic bands in r²SCAN and then in HSE06, with their ends' relaxations, in our DFT code (129 atoms): 844 s on 16 vCPUs (AMD EPYC).", "HSE06 single point, in our DFT code (129 atoms): 74 s on 16 vCPUs (AMD EPYC).", "r²SCAN single points that test a closed shell against spin-polarised states, in our DFT code, 3 runs (129 to 251 atoms): 71 to 196 s each on 16 vCPUs (AMD EPYC)."]}